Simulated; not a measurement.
{"formula": "HoMo6S8", "space_group": "R-3", "property": "orbital make-up of the electronic states", "method": {"name": "r²SCAN, with Löwdin's projections of the states", "program": "our DFT code", "known_error": "In our tests on 61 crystals, our DFT code and VASP agreed within 0.05 eV on a centre and 1 point on a share nine times in ten, but another choice of orbitals often changes a share by 10 to 60% of itself, and typically moves a centre by 0.1 eV, or by 0.3 for an early metal's d and 0.7 for a metal's p."}, "notes": ["Our DFT code projects the states on free atoms' orbitals, made orthogonal by Löwdin's method, and our own script averages over energy, so counts and shares are approximate.", "A shell's centre is the mean energy of the middle 80% of its filled states, over all its element's atoms, and its marks are the means around their 10% and 90% points. Its count includes its share of the bonds, so a formally empty shell has one too.", "Energies are from the Fermi level, and states are counted down to −17 eV. A shell may have gaps between its marks, so its centre is a mean and needn't be a level. Weight in a distant band can pull a mark far out, and the centre too.", "Densities of states are of both spins, and are converged to about 5%, except beside narrow peaks and in dips. Those at the Fermi level are averaged over about 0.1 eV, so beside a steep edge they take in its tail.", "The rest of the states lies in shells that aren't named, such as most elements' outer s, or in no orbital, as between the atoms. Most metals' empty p shells aren't projected on, so their neighbours' counts and shares take in part of that weight.", "The d shell of Ho is wide enough to take in part of the neighbours' states, so its weight in the filled states and at the Fermi level can be too high.", "The remaining notes are on the crystal's structure and ground state.", "Ho is calculated as trivalent, with its 4f electrons held in the core, so their moment and levels are left out. Its PAW file is pslibrary's, regenerated with an added f projector that was set by agreement with VASP."], "values": {"filled_shells": {"Ho 5d": {"electrons_per_atom": 1.7, "centre_eV": null, "lower_mark_eV": null, "upper_mark_eV": -0.7}, "Mo 4d": {"electrons_per_atom": 5.2, "centre_eV": -2.65, "lower_mark_eV": -7.0, "upper_mark_eV": -0.5}, "S 3p": {"electrons_per_atom": 4.5, "centre_eV": -3.96, "lower_mark_eV": -5.9, "upper_mark_eV": -1.6}}, "states_at_the_fermi_level_per_eV_per_atom": 0.37, "mean_states_per_eV_per_atom_in_ranges_from_the_fermi_level": {"−1.5 to 0 eV": 0.73, "−0.3 to 0 eV": 0.6, "0 to 0.3 eV": 0.22, "0 to 1.5 eV": 0.11}, "shares_at_the_fermi_level_percent": {"Mo 4d": 69, "S 3p": 24, "Ho 5d": 2, "the rest": 4}, "states_at_the_fermi_level_per_eV_per_atom_of_its_element": {"Ho 5d": 0.13, "Mo 4d": 0.64, "S 3p": 0.17}}, "structure": {"cell": {"a": 9.121, "c": 11.3}, "sites": [["Ho", "3a", 0, 0, 0], ["Mo", "18f", 0.0182, 0.1758, 0.4022], ["S", "6c", 0, 0, 0.2377], ["S", "18f", 0.0027, 0.6219, 0.7488]], "relaxed_in": "r²SCAN", "starting_structure": "a measured one from the Crystallography Open Database"}, "ground_state": {"method": "r²SCAN", "program": "our DFT code", "energy_above_hull_meV_per_atom": 0, "magnetic_order_without_4f_moments": "none"}, "notes_on_the_results": {"notes": ["Part of Ho 5d lies far down, among the s bands, which pull its lower mark down to −12.9 eV, and can pull its centre too, which comes out at −4.72 eV, so neither is given as a value.", "Within 1.5 eV of the Fermi level the density of states, per eV and atom and averaged over about 0.1 eV, is highest (0.97) at −1.40 eV. It stays above half of that from −1.53 to −0.43 eV, which reaches beyond those 1.5 eV. Unaveraged, it is under 0.002, as in a gap or a very light band, from about +0.23 to +1.28 eV.", "The remaining notes are on the crystal's structure and ground state.", "The ground state's Fermi level lies about 0.2 eV below a gap of about 1.1 eV, with 1 hole between them for every 15 atoms."]}, "run_times": {"this_property": ["Our DFT code, r²SCAN single point with density of states (15 atoms, 6×6×6 k-mesh, 10×10×10 k-mesh for the density of states): 22 s on 16 vCPUs (AMD EPYC)."]}}